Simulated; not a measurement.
{"formula": "Zr4ZnAl", "space_group": "I422", "property": "plasma frequency and Fermi velocity", "method": {"name": "r²SCAN", "program": "The DFT code and BoltzTraP2 26.3.1", "known_error": "In our tests on 28 metals, its plasma frequencies missed the measured ones by 13% in the median and were mostly too high, most of all in the magnets Fe and FeSn, at 1.7 and 2.6 times the measured."}, "notes": ["BoltzTraP2 interpolated the bands from 430 irreducible k-points. The sums over the Fermi surface are at 300 K, without spin–orbit coupling. The plasma frequency is Drude's, unscreened. All electrons are taken to have one mean free path λ, which isn't calculated. Correlations that make electrons heavier are left out."], "values": {"plasma_frequency_eV": 2.81, "rms_fermi_velocity_1e5_m_per_s": 3.1, "resistivity_times_mean_free_path_1e-16_ohm_m2": 21.1, "lowest_plasma_frequency_eV": 2.27, "highest_plasma_frequency_eV": 3.65, "resistivity_times_mean_free_path_along_best_axis_1e-16_ohm_m2": 12.7, "resistivity_times_mean_free_path_along_worst_axis_1e-16_ohm_m2": 31.6}, "structure": {"cell": {"a": 7.017, "c": 4.978}, "sites": [["Zr", "8j", 0.152, 0.652, 0.25], ["Zn", "2a", 0, 0, 0], ["Al", "2b", 0, 0, 0.5]], "relaxed_in": "r²SCAN", "starting_structure": "a calculated one from the Alexandria database"}, "ground_state": {"method": "r²SCAN", "program": "dft", "energy_above_hull_meV_per_atom": 33, "magnetic_order": "none"}, "notes_on_the_results": {"notes": ["The plasma frequency is 2.27 eV in the ab plane and 3.65 along c, with a root mean square of 2.81. On their own k-mesh, these sums have 0.64 states per eV and atom at the Fermi level.", "The resistivity times λ is 31.6 × 10⁻¹⁶ Ω m² in the ab plane and 12.7 along c, with a harmonic mean of 21.1."]}, "run_times": {"this_property": ["r²SCAN single point with band energies, 2 runs (6 atoms, 360 k-points): 13 s (bands at 71 k-points) and 21 s (bands at 196 k-points) on 4 vCPUs (AMD EPYC).", "r²SCAN single point with band energies, 3 runs (6 atoms, 360 k-points): from 10 s (bands at 430 k-points) to 17 s (bands at 320 k-points) on 16 vCPUs (AMD EPYC), summing to 39 s.", "BoltzTraP2, band interpolation and Boltzmann transport, 3 runs (6 atoms, 5 bands): from 5 s (71 irreducible k-points) to 5 s (430 irreducible k-points) on 4 vCPUs (AMD EPYC), summing to 15 s.", "Together these used 14 vCPU-minutes."]}}